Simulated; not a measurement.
{"formula": "NbO2", "space_group": "P2_1/c", "property": "magnetic ground state among collinear orders", "method": {"name": "r²SCAN", "program": "dft", "known_error": "On oxides and halides that come out as metals without a U in our tests, it told rightly whether a magnet has a net moment or is an antiferromagnet in 25 of 44, and gave moments to 32 of 38 that have no magnetic order. Its competing phases and elements may have used one too. Put on one zero, their energies agreed within 0.13 meV per atom in nine of ten, but about one magnetic run in fifty ended in another state."}, "notes": ["The moments are spins alone, and a site's is that within a sphere whose radius is about 0.4 of its atom's shortest bond. That holds only a third to three quarters of a 4d or 5d ion's spin.", "Without a U, r²SCAN can turn an insulating oxide or halide with moments into a metal.", "r²SCAN can give a metal moments that are too large, or that the real one lacks, and can choose the wrong order."], "caution": "Some of these results are doubtful; see the notes after them.", "values": {"magnetic_order": "antiferromagnetic", "kind_of_order_is_decided_in_this_method": true, "net_moment_μB_per_formula_unit": 0.0, "site_moments_μB": {"Nb": [0.33, -0.33]}, "list_of_orders": [{"order": "the ground state's order (spins opposed in 1/3 of the Nb–Nb pairs at 3.25 Å, all at 3.27 Å, none at 3.92 Å and all at 4.04 Å)", "energy_meV_per_magnetic_atom": -26}, {"order": "spins opposed in none of the Nb–Nb pairs at 3.25 Å, all at 3.27 Å, all at 3.92 Å and all at 4.04 Å", "energy_meV_per_magnetic_atom": -23}, {"order": "spins opposed in 2/3 of the Nb–Nb pairs at 3.25 Å, none at 3.27 Å, none at 3.92 Å and none at 4.04 Å", "energy_meV_per_magnetic_atom": -7.0}, {"order": "spins opposed in all of the Nb–Nb pairs at 3.25 Å, none at 3.27 Å, all at 3.92 Å and none at 4.04 Å (0.2 μB on Nb)", "energy_meV_per_magnetic_atom": -2.8}, {"order": "no moments", "energy_meV_per_magnetic_atom": 0}]}, "structure": {"cell": {"a": 5.025, "b": 4.988, "c": 5.328, "beta": 102.84}, "sites": [["Nb", "4e", 0.2156, 0.0543, 0.2933], ["O", "4e", 0.0677, 0.7477, 0.0201], ["O", "4e", 0.4397, 0.1816, 0.6401]], "relaxed_in": "r²SCAN", "starting_structure": "a calculated one from the Alexandria database"}, "ground_state": {"method": "r²SCAN", "program": "dft", "energy_above_hull_meV_per_atom": 53}, "notes_on_the_results": {"notes": ["By their coarse meshes of k-points, the list's energies can be several meV off.", "The crystal lies 53 meV per atom above another structure of this formula, one from the Materials Project in space group I4_1/a.", "Spins are opposed in all of the Nb–Nb pairs at 3.24 Å and in none at 3.27 Å. The spins form alternating (001) layers, 2.6 Å apart. The pairs that O bridges at over 140° are Nb–O–Nb at 3.90 Å (146°), all parallel; and Nb–O–Nb at 4.04 Å (140°), all opposed.", "This is the lowest state found from 14 collinear starts. The list's distances and energies, per Nb, are from rougher runs with fewer k-points, on the structure relaxed from parallel spins. With the two compared states relaxed and with the full k-points, this state lies 34 meV per Nb below the state without moments. The list leaves out further states, from −1.8 up."]}}